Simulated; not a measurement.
{"formula": "Fe6Rh5Pt", "space_group": "P2/m", "property": "magnetic ground state among collinear orders", "method": {"name": "r²SCAN", "program": "dft", "known_error": "On metals of V to Ni other than oxides and halides in our tests, it told rightly whether a magnet has a net moment or is an antiferromagnet in 82 of 96, made strong magnets' net moments 14% too large on average, and gave moments to 13 of 22 that have no magnetic order. Its competing phases and elements may have used any of our builds. Put on one zero, their energies agreed within 0.13 meV per atom in nine of ten, but about one magnetic run in fifty ended in another state."}, "notes": ["The moments are spins alone, and a site's is that within a sphere whose radius is about 0.4 of its atom's shortest bond.", "A label such as Fe1 counts that element's sites, in the structure's order.", "The values with spin–orbit coupling rest on a further run, with no atom moved and the spins started along c. All the others leave it out.", "Moments that are too large can reverse the polarisation's sign, as they do in iron.", "r²SCAN puts the magnetic metals Cr, Fe and Co too low in energy beside many of their compounds, so one that has been made can seem unstable, most of all where that element is among its competing phases.", "In our tests r²SCAN made most magnetic metals' net moments too large, a few by over half. A weak moment can be several times too large, and even a large one may not be real.", "The magnetic orders were compared without spin–orbit coupling, which is strong on Rh, and can change which is lowest."], "caution": "Some of these results are doubtful; see the notes after them.", "structure": {"cell": {"a": 4.306, "b": 5.869, "c": 6.648, "beta": 104.88}, "sites": [["Fe", "2i", 0, 0.248, 0], ["Fe", "4o", 0.3175, 0.2487, 0.6658], ["Rh", "1d", 0.5, 0, 0], ["Rh", "2m", 0.181, 0, 0.3354], ["Rh", "2n", 0.1854, 0.5, 0.3363], ["Pt", "1e", 0.5, 0.5, 0]], "relaxed_in": "r²SCAN", "starting_structure": "a calculated one from the Alexandria database"}, "values": {"magnetic_order": "ferromagnetic", "kind_of_order_is_decided_in_this_method": true, "net_moment_μB_per_formula_unit": 25.63, "magnetisation_T": 1.84, "site_moments_μB": {"Fe1": 3.38, "Fe2": 3.42, "Rh1": 1.06, "Rh2": 1.1, "Rh3": 1.06, "Pt": 0.5}, "spin_polarisation_at_fermi_level_percent": -72, "with_spin_orbit": {"sizes_of_spin_moments_μB": {"Fe": 3.38, "Rh": 1.06, "Pt": 0.49}, "net_spin_moment_μB_per_formula_unit": 25.37}, "without_it_on_the_same_k_points": {"sizes_of_spin_moments_μB": {"Fe": 3.39, "Rh": 1.06, "Pt": 0.49}, "net_spin_moment_μB_per_formula_unit": 25.39}, "list_of_orders": [{"order": "parallel spins", "energy_meV_per_magnetic_atom": 0}, {"order": "spins opposed in all of the Fe1–Fe2 pairs at 2.89 Å, all of the Fe1–Fe1 pairs at 2.91 Å and all of the Fe2–Fe2 pairs at 2.95 Å", "energy_meV_per_magnetic_atom": 20}, {"order": "spins opposed in all of the Fe1–Fe2 pairs at 2.89 Å, none of the Fe1–Fe1 pairs at 2.91 Å and none of the Fe2–Fe2 pairs at 2.95 Å", "energy_meV_per_magnetic_atom": 34}]}, "ground_state": {"method": "r²SCAN", "program": "dft", "energy_above_hull_meV_per_atom": 31}, "notes_on_the_results": {"notes": ["By their coarse meshes of k-points, the list's energies can be several meV off.", "The polarisation is averaged over about 0.1 eV, and is negative since it favours the minority spin.", "This is the lowest state found from 41 collinear starts. The list's distances and energies, per Fe, are from rougher runs with fewer k-points, on the structure relaxed from parallel spins. With the two compared states relaxed and with the full k-points, the best other state (spins opposed in all of the Fe1–Fe2 pairs at 2.89 Å, none of Fe1–Fe1 at 2.91 Å and none of Fe2–Fe2 at 2.95 Å) lies 12.6 meV per Fe higher. The list leaves out further states, from +35 up.", "The best other state, which lay at +34 meV per Fe in the rougher runs, has relaxed into a structure that differs from the ground state's by a strain of up to 4.5% and shifts of up to 0.08 Å. A start with parallel spins that is relaxed from there reaches no clearly lower form."]}}